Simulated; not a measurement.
{"formula": "Mg2IrGa", "space_group": "P6_3/mmc", "property": "electric field gradients and quadrupole couplings", "method": {"name": "r²SCAN", "program": "dft", "known_error": "These runs use's own PAW data, which differ from the ground state's."}, "notes": ["The gradients are for atoms at rest. Vzz is the tensor's principal value of largest size. A coupling is the size of eQVzz/h, for the isotope's tabulated quadrupole moment Q (Stone, IAEA, INDC(NDS)-0833, 2021).", "Spin–orbit coupling is left out, which can move the gradients at and beside Ir. In our tests it moved some heavy elements' by next to nothing, and Bi's in Bi₂Se₃ by over half."], "caution": "Some of these results are doubtful; see the notes after them.", "values": {"sites": {"Mg": {"Vzz_1e21_V_per_m2": -0.84, "asymmetry": 0.0, "isotope": "25Mg", "quadrupole_coupling_size_MHz": 4.04, "highest_NQR_line_MHz": 1.21}, "Ir": {"Vzz_1e21_V_per_m2": -3.56, "asymmetry": 0.0, "Vzz_axis": "along c", "isotope": "191Ir", "quadrupole_coupling_size_MHz": 70.1, "highest_NQR_line_MHz": 35.1}, "Ga": {"Vzz_1e21_V_per_m2": 15.9, "asymmetry": 0.0, "isotope": "69Ga", "quadrupole_coupling_size_MHz": 65.6, "highest_NQR_line_MHz": 32.8}}}, "structure": {"cell": {"a": 4.336, "c": 8.536}, "sites": [["Mg", "4f", "1/3", "2/3", 0.5823], ["Ir", "2c", "1/3", "2/3", 0.25], ["Ga", "2b", 0, 0, 0.25]], "relaxed_in": "r²SCAN", "starting_structure": "a calculated one from the Alexandria database"}, "ground_state": {"method": "r²SCAN", "program": "dft", "energy_above_hull_meV_per_atom": 0, "magnetic_order": "none"}, "notes_on_the_results": {"notes": ["At Ir, a coarser mesh of k-points changes the gradient by 20%.", "By Löwdin's projections in the DFT code, Ir's d orbitals hold 8.50 electrons, and dxy + dx²−y² − (dxz + dyz)/2 − dz² is −0.15, with z along the axis of Vzz. These counts move charge from anions to cations, so they compare only between sites with like neighbours, and to about 0.03 electron. A positive imbalance makes Vzz more positive, but uneven p orbitals, which aren't counted, often outweigh it.", "The gradient at Ir is less sure than the known error says.", "At Mg and Ga, a coarser mesh of k-points may change the gradient by up to a quarter, or by 0.04 × 10²¹ V/m² where it is small."]}, "run_times": {"this_property": ["r²SCAN single point with electric field gradients (8 atoms, 3,610 k-points): 92 s on 4 vCPUs (Intel Xeon).", "r²SCAN single point with electric field gradients on a coarser k-mesh as a check (8 atoms, 1,800 k-points): 24 s on 4 vCPUs (Intel Xeon).", "r²SCAN single point (8 atoms, 864 k-points): 18 s on 4 vCPUs (AMD EPYC).", "Together these used 8.9 vCPU-minutes."]}}